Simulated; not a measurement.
{"formula": "InTaO4", "space_group": "Pnc2", "property": "lattice thermal conductivity", "of": {"temperature_K": 300}, "method": {"name": "the phonons' Boltzmann equation with three-phonon, four-phonon and isotope scattering, and wave-like tunnelling between branches, on forces from r²SCAN", "program": "The DFT code, phono3py 4.13 and FourPhonon 1.3, with our own scripts for the force constants", "known_error": "In our test of r²SCAN near 300 K on 44 crystals that are bonded in three dimensions, it lay typically 13% above single crystals' measured values and 50% above polycrystals', and one in ten was off by a factor of 2."}, "notes": ["The conductivity is a mean over directions, for the perfect lattice as it is at 0 K, whether or not that survives to this temperature.", "The force constants were fitted to the forces in 118 randomly displaced supercells, with Born charges found by perturbation theory with r²SCAN.", "The strongest bonds set the cubic forces' share, which says little of a loosely held atom.", "The carriers' medians are weighted by the heat that each mode carries, and that of the free path needn't be the product of the other two. These medians follow whichever modes still carry the heat, so more scattering can raise them.", "Branches are counted from the lowest at each wavevector.", "The phonons' mesh has 729 wavevectors, and a listed mode's share of the heat is that of all its equivalent wavevectors together. The modes nearest Γ also stand for the longer waves that the mesh misses, so their shares, and those of the lowest frequencies, depend on the mesh.", "Tunnelling between branches is in the conductivity, and is left out of the shares of the heat and of the medians.", "The crystal is taken as perfectly ordered, and any mixing of its elements on one kind of site, as in a solid solution, would usually lower the conductivity, and greatly if their masses differ widely.", "Wavevectors q are in the reciprocal axes of the conventional cell.", "The values leave out spin–orbit coupling.", "The remaining notes are on the crystal's structure and ground state.", "In a wide-gap oxide of Ti, V, Nb, Ta, Mo or W, the gap in r²SCAN is typically 0 to 15% below the measured edge of absorption, by our tests."], "caution": "The crystal's structure or ground state is in some doubt; see the notes after the results.", "values": {"conductivity_W_per_m_K": 11, "conductivity_by_axis_W_per_m_K": {"a": 12, "b": 11, "c": 8.9}, "isotopically_pure_conductivity_W_per_m_K": 11, "conductivity_in_100_nm_grains_W_per_m_K": 6.3, "conductivity_by_axis_within_one_100_nm_grain_W_per_m_K": {"a": 7.4, "b": 6.3, "c": 5.3}, "frequency_below_which_heat_is_carried_in_100_nm_grains_cm-1": {"50%": 85, "90%": 235}, "percent_of_heat_by_the_lowest_three_branches_in_100_nm_grains": 62, "lattice_thermal_diffusivity_mm2_per_s": 4.1, "isochoric_heat_capacity_MJ_per_m3_K": 2.6, "heat_carriers": {"median_free_path_nm": 57, "median_speed_km_per_s": 2.7, "median_lifetime_ps": 17, "percent_of_heat_capacity_that_carries_half_the_heat": 0.96}, "frequency_below_which_heat_is_carried_cm-1": {"50%": 63, "90%": 164}, "percent_of_heat_by_frequency_cm-1": {"0 to 50": 39, "50 to 100": 35, "100 to 150": 13, "150 to 200": 5, "200 to 250": 2, "250 to 300": 1, "over 300": 4}, "percent_of_heat_by_branch": {"1": 28, "2": 24, "3": 24, "4": 2, "5": 3, "6": 3, "7 to 36": 14}, "modes_that_carry_the_most_heat": [{"branch": 3, "at": "q = (0, 1/9, 0)", "equivalent_wavevectors": 2, "frequency_cm-1": 44, "speed_km_per_s": 5.6, "lifetime_ps": 71, "percent_of_heat": 3.4}, {"branch": 3, "at": "q = (1/9, 0, 0)", "equivalent_wavevectors": 2, "frequency_cm-1": 42, "speed_km_per_s": 5.7, "lifetime_ps": 62, "percent_of_heat": 2.8}, {"branch": 3, "at": "q = (0, 0, 1/9)", "equivalent_wavevectors": 2, "frequency_cm-1": 36, "speed_km_per_s": 5.6, "lifetime_ps": 67, "percent_of_heat": 2.5}, {"branch": 2, "at": "q = (1/9, 0, 0)", "equivalent_wavevectors": 2, "frequency_cm-1": 24, "speed_km_per_s": 3.4, "lifetime_ps": 160, "percent_of_heat": 2.5}, {"branch": 3, "at": "q = (1/9, 1/9, 0)", "equivalent_wavevectors": 4, "frequency_cm-1": 64, "speed_km_per_s": 5.7, "lifetime_ps": 28, "percent_of_heat": 2.2}, {"branch": 2, "at": "q = (0, 1/9, 0)", "equivalent_wavevectors": 2, "frequency_cm-1": 27, "speed_km_per_s": 3.4, "lifetime_ps": 110, "percent_of_heat": 2.1}, {"branch": 1, "at": "q = (0, 1/9, 1/9)", "equivalent_wavevectors": 4, "frequency_cm-1": 26, "speed_km_per_s": 2.5, "lifetime_ps": 130, "percent_of_heat": 2.0}, {"branch": 1, "at": "q = (1/9, 0, 1/9)", "equivalent_wavevectors": 4, "frequency_cm-1": 30, "speed_km_per_s": 3.0, "lifetime_ps": 94, "percent_of_heat": 2.0}], "heat_capacity_weighted_anharmonic_linewidth_percent_of_frequency": 1.5, "cubic_forces_at_classical_thermal_displacements_percent_of_harmonic": 14, "four_phonon_percent_of_heat_carrying_phonons_scattering": 3, "tunnelling_percent_of_conductivity": 3}, "structure": {"cell": {"a": 5.237, "b": 4.804, "c": 5.774}, "sites": [["In", "2a", 0, 0, 0], ["Ta", "2b", 0.5, 0, 0.3624], ["O", "4c", 0.1922, 0.2095, 0.2879], ["O", "4c", 0.3483, 0.7409, 0.5689]], "relaxed_in": "r²SCAN", "starting_structure": "a calculated one from the Alexandria database"}, "ground_state": {"method": "r²SCAN", "program": "dft", "energy_above_hull_meV_per_atom": 30, "magnetic_order": "none"}, "notes_on_the_results": {"notes": ["The conductivity would be 3% higher without four-phonon scattering, and unchanged in the relaxation-time approximation.", "Our own correction for the longest sound waves, which phono3py's mesh samples poorly, gives 14% of the conductivity.", "The grains' walls are taken to scatter every phonon. The conductivity in grains includes 0.33 W/(m K) of tunnelling, which was calculated again with the walls' scattering added to the modes' widths. The values by axis within one grain include tunnelling.", "Tunnelling isn't calculated again for the mean values without four-phonon scattering and with one isotope of each element, but is held at 0.33 W/(m K).", "By the fitted force constants, the lowest optical mode at Γ is 118 cm⁻¹, moving the atoms mostly along c, with 54% of its kinetic energy on In and 38% on Ta; and the lowest mode of the waves that double the cell, at q = (0, 1/2, 1/2), is 70 cm⁻¹, with 52% of its kinetic energy on Ta and 40% on In. A mode can be low because its atoms are heavy, so these shares needn't show which atom is held most loosely.", "A separate calculation of its harmonic spectrum, by frozen waves, found no imaginary mode at its own wavevectors.", "The remaining notes are on the crystal's structure and ground state.", "The crystal lies 30 meV per atom above another structure of this formula, a measured one (COD 4329321) in space group P2/c."]}, "run_times": {"this_property": ["Drawing of randomly displaced supercells: 2 s on 4 vCPUs (AMD EPYC).", "r²SCAN single point, 36 runs: from 7 s (48 atoms, 12 k-points) to 12 s (60 atoms, 12 k-points) on 16 vCPUs (AMD EPYC), summing to 5.7 min.", "r²SCAN single point, 86 runs: from 11 s (48 atoms, 4 k-points) to 30 s (60 atoms, 6 k-points) on 4 vCPUs (AMD EPYC), summing to 28 min.", "r²SCAN DFPT permittivity and Born charges with their ground state (12 atoms, 72 k-points, further k-points of its own for the field's response): 11 s on 16 vCPUs (AMD EPYC).", "phono3py and FourPhonon, phonon Boltzmann transport with three-phonon scattering and randomly sampled four-phonon processes, after a fit of force constants to given forces (12 atoms, 729 three-phonon q-points): 3.4 min on 16 vCPUs (Intel Xeon).", "Together these used 4.4 vCPU-hours."]}}